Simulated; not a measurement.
{"material": "amorphous Mg₀.₆Sr₀.₄O₁ on 4H-SiC", "family": "amorphous insulators on GaN and silicon carbide", "design": {"channel": "4H-SiC", "host": "Mg", "guest": "Sr", "share": 0.4, "nitrogen": 0}, "what": "one cell of amorphous Mg₀.₆Sr₀.₄O₁", "formula": "Mg36Sr24O60", "method": "Quenched from the melt with the learned potential PET-MAD, which also gave the vibrations, and relaxed with its cell in r²SCAN (our DFT code). The gap with vibrations is from one snapshot, so its difference from the gap at rest is noisy. A gap is at Γ. It passes over one filled level for every 20 anions, and up to as many empty ones that are spread over fewer than ten atoms. The optical permittivity is from r²SCAN in VASP.", "check_against_measurements": {"summary": "Barriers for holes were compared with 18 photoemission values from three groups, mostly of simple oxides on GaN. A change of insulator within one group's values was 0.63 eV off, against 1.03 eV for predicting no change, but among the metal oxides alone it was hardly better than predicting no change. Barriers for electrons failed the same check (1.6 eV off, no better than no change), and oxynitrides, the interface's own dipole and the other properties are unchecked.", "properties": {"barrier for holes": {"bar": "missed, with an error in a change of 0.63 eV, where 0.5 was allowed and predicting no change gives 1.03", "least_change_taken_as_resolved": "0.65 eV"}}, "failed": {"barrier for electrons": "an error in a change of 1.63 eV, against a bar of 0.50 and 1.60 for predicting no change"}}, "known_limit": "Against 12 measured cases on GaN and SiC, ten of this method's conduction edges were within about 0.8 eV, as often high as low. MgO's was about 3 eV too low, and that of an oxide of Al and Ti 1.5 eV too high. So a change in the barrier for electrons between insulators was no better than predicting none.", "caveats": ["By our own rule, a cell is partly crystallised if its cations' strongest Bragg peak is over half a perfect crystal's. Glassy ones have 0.15 to 0.4 of it, and some lie between.", "The hybrid's gaps of these glasses can miss those of real films by about 2 eV either way. Silica's is 9.9 eV against a measured 8.9 (Afanas'ev and Stesmans, 2000), and MgO's barriers on GaN are 2.3 eV for holes and 0.1 for electrons, against a measured 1.2 and 2.8 (Supardan and colleagues, 2019)."], "quench_ps": 14.4, "partly_crystallised": false, "density_g_cm3": 3.69, "optical_permittivity_zz": 3.128, "gap_ev": {"r2scan": 3.115, "hse06": 4.043, "dielectric_dependent_pbe0": 5.39, "dielectric_dependent_pbe0_with_vibrations": 5.125}, "cations": {"Mg": {"anions_around": 4.25, "median_bond_angstrom": 2.001}, "Sr": {"anions_around": 5.667, "median_bond_angstrom": 2.544}}, "largest_force_left_ev_angstrom": 0.032, "structure_from_learned_potential": {"lattice_angstrom": [[12.196, 0.0, 0.0], [0.0, 12.196, 0.0], [0.0, 0.0, 12.196]], "sites_fractional": [["Sr", 0.0459, 0.4203, 0.123], ["Mg", 0.1568, 0.466, 0.8495], ["Sr", 0.9866, 0.7837, 0.2289], ["Mg", 0.2018, 0.8477, 0.6848], ["Sr", 0.8622, 0.6767, 0.9639], ["O", 0.9543, 0.9666, 0.1758], ["O", 0.6526, 0.9343, 0.5963], ["O", 0.9449, 0.1401, 0.6813], ["Sr", 0.5281, 0.7862, 0.6333], ["Mg", 0.4915, 0.7295, 0.3766], ["O", 0.6188, 0.662, 0.2939], ["Mg", 0.8352, 0.2514, 0.6554], ["O", 0.1441, 0.8006, 0.356], ["O", 0.6919, 0.2378, 0.5825], ["Mg", 0.2524, 0.3087, 0.7134], ["Mg", 0.8504, 0.6003, 0.725], ["O", 0.7319, 0.2822, 0.3005], ["Mg", 0.3465, 0.2485, 0.4734], ["O", 0.7068, 0.4847, 0.4461], ["Mg", 0.6952, 0.0958, 0.991], ["O", 0.0098, 0.2347, 0.1898], ["O", 0.7516, 0.8272, 0.0286], ["O", 0.7917, 0.8742, 0.3582], ["Sr", 0.0217, 0.028, 0.813], ["O", 0.8876, 0.1289, 0.3852], ["O", 0.6445, 0.0809, 0.3766], ["Mg", 0.2331, 0.6996, 0.274], ["O", 0.9185, 0.6533, 0.3533], ["Sr", 0.2915, 0.4514, 0.3276], ["O", 0.1381, 0.6925, 0.6577], ["O", 0.563, 0.358, 0.7979], ["Sr", 0.6578, 0.8365, 0.2089], ["Mg", 0.4368, 0.4514, 0.8377], ["O", 0.7429, 0.0466, 0.1457], ["O", 0.7873, 0.7351, 0.7721], ["O", 0.4162, 0.0362, 0.723], ["O", 0.167, 0.1789, 0.7605], ["O", 0.5243, 0.8839, 0.3778], ["Mg", 0.6695, 0.9362, 0.4412], ["Mg", 0.1543, 0.236, 0.2793], ["O", 0.1358, 0.5768, 0.216], ["Sr", 0.5324, 0.0993, 0.5728], ["Sr", 0.5169, 0.336, 0.0657], ["Mg", 0.5619, 0.5306, 0.3826], ["Mg", 0.0917, 0.3768, 0.518], ["Sr", 0.4733, 0.6061, 0.1492], ["Mg", 0.1547, 0.6512, 0.0662], ["Mg", 0.0552, 0.5506, 0.6424], ["Sr", 0.1589, 0.8992, 0.0063], ["O", 0.9943, 0.5711, 0.8033], ["O", 0.8332, 0.0403, 0.9208], ["Sr", 0.7626, 0.4826, 0.2311], ["O", 0.3552, 0.911, 0.9612], ["Mg", 0.4929, 0.0402, 0.3182], ["O", 0.1853, 0.2773, 0.4342], ["O", 0.0292, 0.7444, 0.036], ["Mg", 0.0341, 0.5475, 0.3432], ["Mg", 0.7121, 0.3539, 0.8572], ["O", 0.3914, 0.1799, 0.016], ["O", 0.2675, 0.7494, 0.1239], ["O", 0.0757, 0.0848, 0.9969], ["O", 0.1174, 0.8569, 0.8207], ["Mg", 0.0952, 0.6981, 0.8241], ["Mg", 0.3842, 0.8523, 0.1122], ["O", 0.9396, 0.4207, 0.3249], ["Mg", 0.4412, 0.033, 0.027], ["Mg", 0.8451, 0.0095, 0.287], ["O", 0.3614, 0.2334, 0.6307], ["O", 0.195, 0.6061, 0.9181], ["O", 0.4834, 0.5253, 0.9724], ["Sr", 0.4751, 0.1872, 0.8311], ["Sr", 0.7552, 0.6832, 0.4516], ["O", 0.7699, 0.5057, 0.829], ["Sr", 0.9022, 0.2191, 0.9932], ["O", 0.0556, 0.3586, 0.9206], ["Mg", 0.0586, 0.0831, 0.1559], ["Mg", 0.6662, 0.1546, 0.2282], ["O", 0.5115, 0.1969, 0.2252], ["Sr", 0.737, 0.9188, 0.7728], ["Sr", 0.209, 0.2314, 0.9673], ["Sr", 0.5748, 0.4121, 0.6029], ["O", 0.4541, 0.3733, 0.436], ["Mg", 0.9003, 0.2676, 0.3029], ["O", 0.5182, 0.7792, 0.0792], ["Mg", 0.2756, 0.0891, 0.6676], ["Mg", 0.9153, 0.4489, 0.8871], ["O", 0.1281, 0.528, 0.475], ["Mg", 0.0266, 0.2778, 0.755], ["O", 0.572, 0.0157, 0.9377], ["Mg", 0.6014, 0.857, 0.9708], ["O", 0.194, 0.0879, 0.2415], ["O", 0.3684, 0.6381, 0.3271], ["O", 0.411, 0.9947, 0.1822], ["O", 0.6894, 0.2546, 0.9874], ["Mg", 0.3492, 0.1621, 0.1845], ["Sr", 0.2556, 0.9661, 0.3861], ["O", 0.5548, 0.4464, 0.2336], ["Mg", 0.8627, 0.4528, 0.4793], ["O", 0.1796, 0.9803, 0.5868], ["O", 0.3933, 0.1049, 0.4247], ["O", 0.5217, 0.6385, 0.5051], ["O", 0.1258, 0.4055, 0.6832], ["Sr", 0.027, 0.7462, 0.5012], ["O", 0.3491, 0.7979, 0.7124], ["O", 0.8794, 0.4844, 0.0481], ["Mg", 0.5578, 0.3162, 0.3235], ["O", 0.9056, 0.5809, 0.5779], ["O", 0.9398, 0.3256, 0.5463], ["Mg", 0.4236, 0.9123, 0.8149], ["Sr", 0.6168, 0.6169, 0.845], ["Sr", 0.3696, 0.6931, 0.8913], ["O", 0.2983, 0.376, 0.848], ["Mg", 0.7462, 0.1895, 0.4402], ["Sr", 0.0347, 0.1249, 0.5191], ["Sr", 0.3227, 0.6177, 0.5931], ["Mg", 0.8483, 0.9535, 0.0545], ["O", 0.261, 0.311, 0.1883], ["O", 0.4513, 0.5694, 0.7327], ["O", 0.8663, 0.3084, 0.808], ["O", 0.5541, 0.81, 0.8277]]}, "structure_after_r2scan": {"lattice_angstrom": [[11.904, -0.056, 0.107], [-0.056, 12.452, 0.016], [0.107, 0.016, 11.955]], "sites_fractional": [["Sr", 0.0369, 0.4372, 0.128], ["Mg", 0.1605, 0.4715, 0.8486], ["Sr", 0.9789, 0.7881, 0.2429], ["Mg", 0.2202, 0.8585, 0.6928], ["Sr", 0.8753, 0.6773, 0.9758], ["O", 0.9556, 0.9688, 0.1751], ["O", 0.6385, 0.941, 0.6001], ["O", 0.8915, 0.063, 0.6539], ["Sr", 0.5591, 0.7692, 0.6438], ["Mg", 0.4989, 0.7279, 0.3805], ["O", 0.6233, 0.6533, 0.2948], ["Mg", 0.8248, 0.2085, 0.665], ["O", 0.135, 0.8032, 0.3707], ["O", 0.6862, 0.2286, 0.581], ["Mg", 0.2432, 0.3146, 0.7025], ["Mg", 0.8499, 0.5949, 0.7077], ["O", 0.7369, 0.2826, 0.3001], ["Mg", 0.3508, 0.2484, 0.4705], ["O", 0.7028, 0.4703, 0.4543], ["Mg", 0.6926, 0.0938, 0.9799], ["O", 0.0138, 0.2461, 0.1783], ["O", 0.7643, 0.8277, 0.0226], ["O", 0.8116, 0.8717, 0.3713], ["Sr", 0.0227, 0.0415, 0.8051], ["O", 0.8982, 0.1338, 0.3776], ["O", 0.6644, 0.0684, 0.3627], ["Mg", 0.2283, 0.6985, 0.2914], ["O", 0.8922, 0.6282, 0.3109], ["Sr", 0.291, 0.4548, 0.3315], ["O", 0.1394, 0.7089, 0.6518], ["O", 0.5554, 0.3516, 0.8129], ["Sr", 0.676, 0.8215, 0.214], ["Mg", 0.4296, 0.4499, 0.8438], ["O", 0.7415, 0.0455, 0.1364], ["O", 0.7662, 0.7249, 0.6851], ["O", 0.3856, 0.0335, 0.7306], ["O", 0.1332, 0.1921, 0.7146], ["O", 0.5339, 0.8792, 0.3702], ["Mg", 0.6754, 0.9316, 0.4449], ["Mg", 0.1544, 0.2441, 0.28], ["O", 0.1363, 0.5786, 0.2234], ["Sr", 0.5242, 0.0922, 0.5808], ["Sr", 0.5108, 0.3375, 0.0681], ["Mg", 0.5573, 0.5257, 0.3899], ["Mg", 0.0808, 0.3801, 0.5003], ["Sr", 0.4706, 0.6095, 0.1554], ["Mg", 0.1604, 0.658, 0.0741], ["Mg", 0.0717, 0.5663, 0.6198], ["Sr", 0.1566, 0.9059, 0.0099], ["O", 0.9807, 0.5918, 0.8086], ["O", 0.8361, 0.0423, 0.912], ["Sr", 0.7593, 0.4951, 0.2359], ["O", 0.3571, 0.9037, 0.9643], ["Mg", 0.5048, 0.038, 0.3149], ["O", 0.1888, 0.279, 0.436], ["O", 0.0343, 0.7494, 0.0477], ["Mg", 0.0251, 0.5553, 0.3624], ["Mg", 0.7101, 0.3438, 0.858], ["O", 0.3841, 0.1764, 0.0196], ["O", 0.2722, 0.7516, 0.1393], ["O", 0.079, 0.0926, 0.9946], ["O", 0.1102, 0.8641, 0.8197], ["Mg", 0.0974, 0.7047, 0.8194], ["Mg", 0.3909, 0.8525, 0.1196], ["O", 0.9659, 0.4032, 0.3616], ["Mg", 0.4347, 0.0317, 0.0246], ["Mg", 0.8392, 0.0132, 0.289], ["O", 0.3614, 0.2333, 0.6325], ["O", 0.1949, 0.6104, 0.9186], ["O", 0.4782, 0.5254, 0.9781], ["Sr", 0.448, 0.1914, 0.8277], ["Sr", 0.7636, 0.6661, 0.4635], ["O", 0.7675, 0.4929, 0.8104], ["Sr", 0.9044, 0.2196, 0.9919], ["O", 0.0483, 0.374, 0.9211], ["Mg", 0.0552, 0.0895, 0.158], ["Mg", 0.6727, 0.1627, 0.213], ["O", 0.5148, 0.1987, 0.2301], ["Sr", 0.7645, 0.9237, 0.7459], ["Sr", 0.2021, 0.2506, 0.9948], ["Sr", 0.5724, 0.404, 0.6108], ["O", 0.4555, 0.3748, 0.4404], ["Mg", 0.9044, 0.2699, 0.2992], ["O", 0.5283, 0.7812, 0.0888], ["Mg", 0.2619, 0.0957, 0.6536], ["Mg", 0.9097, 0.4586, 0.8879], ["O", 0.1472, 0.5264, 0.4716], ["Mg", 0.0156, 0.3127, 0.7343], ["O", 0.5663, 0.013, 0.9258], ["Mg", 0.6106, 0.8595, 0.9727], ["O", 0.1926, 0.0977, 0.2433], ["O", 0.3678, 0.6399, 0.3433], ["O", 0.4069, 0.9963, 0.1861], ["O", 0.6912, 0.25, 0.9982], ["Mg", 0.3522, 0.1609, 0.1906], ["Sr", 0.2619, 0.9656, 0.3708], ["O", 0.5498, 0.4471, 0.2355], ["Mg", 0.854, 0.4237, 0.4971], ["O", 0.169, 0.9747, 0.5826], ["O", 0.3962, 0.1026, 0.4255], ["O", 0.5303, 0.6362, 0.5082], ["O", 0.1288, 0.4279, 0.6851], ["Sr", 0.0281, 0.8252, 0.5352], ["O", 0.3641, 0.7961, 0.7124], ["O", 0.8666, 0.4923, 0.0479], ["Mg", 0.5645, 0.3193, 0.3262], ["O", 0.918, 0.558, 0.5616], ["O", 0.944, 0.3052, 0.5784], ["Mg", 0.4392, 0.9144, 0.816], ["Sr", 0.6179, 0.6069, 0.8501], ["Sr", 0.3762, 0.6989, 0.8924], ["O", 0.2929, 0.3649, 0.8483], ["Mg", 0.7482, 0.1806, 0.4372], ["Sr", 0.0321, 0.1271, 0.5245], ["Sr", 0.3309, 0.6252, 0.5861], ["Mg", 0.8526, 0.9578, 0.0486], ["O", 0.2676, 0.3151, 0.1868], ["O", 0.4523, 0.5633, 0.7357], ["O", 0.8624, 0.2885, 0.8057], ["O", 0.5622, 0.7985, 0.8377]]}, "run_times": ["r²SCAN and HSE06 on the channel's crystal in our DFT code (8 atoms): 8 s on 16 vCPUs (Intel Xeon).", "melt, quench and vibrations of the glass with PET-MAD, 6 runs (120 atoms): 2,006 to 2,578 s each on 4 vCPUs (AMD EPYC).", "r²SCAN relaxation of the glass in our DFT code, 6 runs (120 atoms): 99 to 518 s each on 16 vCPUs (AMD EPYC, Intel Xeon).", "levels of the glass in our DFT code, once with HSE06 and twice with dielectric-dependent PBE0, 6 runs (120 atoms): 334 to 900 s each on 16 vCPUs (AMD EPYC, Intel Xeon).", "melt and quench of the insulator on the channel with PET-MAD, 10 runs (290 atoms): 905 to 1,876 s each on 16 vCPUs (AMD EPYC, Intel Xeon).", "r²SCAN relaxation of the stack in our DFT code, 10 runs (386 atoms): 209 to 1,220 s each on 16 vCPUs (AMD EPYC, Intel Xeon)."]}